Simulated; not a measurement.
{"formula": "TlBiSe2", "space_group": "R-3m", "property": "electric field gradients and quadrupole couplings", "method": {"name": "r²SCAN+rVV10", "program": "dft", "known_error": "In our tests on 74 crystals, 83 quadrupole couplings of various elements lay typically 10% from the measured ones, and within 25% four times in five, though small ones can be far off."}, "notes": ["The gradients are for atoms at rest. Vzz is the tensor's principal value of largest size. A coupling is the size of eQVzz/h, for the isotope's tabulated quadrupole moment Q (Stone, IAEA, INDC(NDS)-0833, 2021, and for Bi arXiv:2503.19488). The gradients are calculated with harder PAW data than usual, which can change the gradients at elements other than Bi by about a tenth.", "Spin–orbit coupling is left out, which can move the gradients at and beside Tl and Bi. In our tests it moved some heavy elements' by next to nothing, and Bi's in Bi₂Se₃ by over half.", "The remaining notes are on the crystal's structure and ground state.", "The ground state's two gaps alone don't show whether spin–orbit coupling has inverted the bands.", "Without spin–orbit coupling, the gap in r²SCAN+rVV10 of a compound of Pb, Bi or Po can be far wider than the real one, as it is in PbTe and Bi₂Te₃.", "With spin–orbit coupling a gap in r²SCAN+rVV10 is usually too narrow, unless the bands are inverted, so it needn't be nearer the real one than the gap without."], "values": {"sites": {"Tl": {"Vzz_1e21_V_per_m2": -5.82, "asymmetry": 0.0}, "Bi": {"Vzz_1e21_V_per_m2": 0.112, "asymmetry": 0.0, "Vzz_axis": "along c", "isotope": "209Bi", "quadrupole_coupling_size_MHz": 1.15, "highest_NQR_line_MHz": 0.191}, "Se": {"Vzz_1e21_V_per_m2": -0.48, "asymmetry": 0.0}}}, "structure": {"cell": {"a": 4.248, "c": 22.634}, "sites": [["Tl", "3a", 0, 0, 0], ["Bi", "3b", 0, 0, 0.5], ["Se", "6c", 0, 0, 0.2396]], "relaxed_in": "r²SCAN+rVV10", "starting_structure": "a calculated one from the Materials Project"}, "ground_state": {"method": "r²SCAN+rVV10", "program": "dft", "energy_above_hull_meV_per_atom": 0, "magnetic_order": "none"}, "notes_on_the_results": {"notes": ["By Löwdin's projections, Bi's p orbital along the axis of Vzz holds 0.76 electrons, and the two across it 0.77 each on average. These counts move charge from anions to cations, so they compare only between sites with like neighbours, and to about 0.03 electron. In our tests an imbalance of under 0.2 electron followed the gradient poorly."]}, "run_times": {"this_property": ["r²SCAN+rVV10 single point with electric field gradients (4 atoms, 392 k-points, 800 eV cutoff): 19 s on 4 vCPUs (AMD EPYC).", "r²SCAN+rVV10 single point (4 atoms, 392 k-points): 5 s on 4 vCPUs (AMD EPYC).", "Together these used 96 vCPU-seconds."]}}